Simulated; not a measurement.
{"formula": "SiP2O7", "space_group": "Pa-3", "property": "relaxed structure and ground state", "method": {"name": "r²SCAN+D3", "program": "dft", "in_general": "The crystal is relaxed with density functional theory in a plane-wave PAW code, using r²SCAN+D3, with spin. That is r²SCAN, a meta-GGA functional, with the D3(BJ) correction for dispersion forces. DFT starts from a learned potential's guess (PET-MAD or PET-OMat) where that lies near the starting structure, and from the starting structure too where the guess goes far. A few collinear magnetic orders are tried wherever a moment survives, and the relaxation keeps the starting symmetry unless such an order lowers it. All this is at 0 K, for perfectly ordered crystals, without zero-point energy, spin–orbit coupling or a Hubbard U. D3 adds an attraction between pairs of atoms, whose strength goes by their elements and their numbers of neighbours. It is used with Becke–Johnson damping and without its three-body term. D4 has one, but its pair terms differ too, since they depend on charges and have other fitted numbers. In the binding between layers, chains or molecules, that difference outweighed the triples in about half of 38 crystals that we compared. For some elements the pairs' strength can change abruptly with the number of neighbours, which put steps of up to 75 meV per atom in the energies of their measured crystals as we scaled the cells. Such steps turned up with Cr, Mn, Fe, Co, Ni, Ge, Mo, Tc, Ru, Pd, In, Sn, W, Re, Tl and Pb, though seldom with some of them.", "caveats": ["This is the small average cell, with straight P–O–P links. The real cubic crystal has a cell 27 times as large, in which most are bent."]}, "values": {"volume_Å3_per_atom": 11.14, "density_g_per_cm3": 3.01, "formation_energy_eV_per_atom": -2.496, "band_gap_eV": 6.73, "least_direct_gap_eV": 6.73, "magnetic_order": "none"}, "structure": {"cell": {"a": 7.639}, "sites": [["Si", "4a", 0, 0, 0], ["P", "8c", 0.3801, 0.3801, 0.3801], ["O", "4b", 0.5, 0.5, 0.5], ["O", "24d", 0.0613, 0.6935, 0.3954]], "relaxed_in": "r²SCAN+D3", "starting_structure": "a calculated one from the Materials Project", "before_relaxation": {"space_group": "Pa-3", "cell": {"a": 7.734}, "sites": [["Si", "4a", 0, 0, 0], ["P", "8c", 0.381, 0.381, 0.381], ["O", "4b", 0.5, 0.5, 0.5], ["O", "24d", 0.0609, 0.6952, 0.3988]]}}, "notes_on_the_results": {"notes": ["Relaxed SiP₂O₇: space group Pa-3, 40 atoms in the primitive cell, 11.14 Å³ per atom, 3.01 g/cm³", "Neighbours: Si has 6 O at 1.74 Å [SiO₆ octahedron]. P has 4 O (3 at 1.50 and 1 at 1.59 Å). O1 has 2 P at 1.59 Å (180° apart). O2 has 1 P at 1.50 Å and 1 Si at 1.74 Å (P–O–Si 157°).", "Formation energy: −2.496 eV per atom, from Si (space group Fd-3m), black P (space group Cmce; measured enthalpies start from red P or else from white P, which lies higher) and O₂ molecules.", "Magnetism: no moments survive from a start with parallel spins.", "Band gap (r²SCAN+D3): 6.73 eV, direct, at Γ."]}, "run_times": {"this_calculation": ["The learned potential PET-MAD, first guess at the structure, which DFT may not use (40 atoms): 16 s on 4 vCPUs (AMD EPYC).", "r²SCAN+D3 single point (40 atoms, 3×3×3 k-mesh, spin-polarised): 14 s on 4 vCPUs (AMD EPYC).", "r²SCAN+D3 single point (40 atoms, 5×5×5 k-mesh): 8 s on 16 vCPUs (AMD EPYC).", "r²SCAN+D3 relaxation (40 atoms, 3×3×3 k-mesh, 9 steps): 6 s on 16 vCPUs (AMD EPYC).", "r²SCAN+D3 single point with band energies (40 atoms, 3×3×3 k-mesh, bands at 15 k-points): 8 s on 16 vCPUs (AMD EPYC).", "r²SCAN+D3 single point with band energies (40 atoms, 3×3×3 k-mesh, bands at 2 k-points): 9 s on 4 vCPUs (AMD EPYC).", "s-dftd3, D3 dispersion energies at several volumes (40 atoms): 1 s on 4 vCPUs (AMD EPYC).", "Together these used 8.5 vCPU-minutes."]}}